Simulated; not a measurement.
{"formula": "La2ZnNiO6", "space_group": "R-3", "property": "lattice thermal conductivity", "of": {"temperature_K": 300}, "method": {"name": "the phonons' Boltzmann equation with three-phonon, four-phonon and isotope scattering, and wave-like tunnelling between branches, on forces from r²SCAN+U", "program": "The DFT code, phono3py 4.13 and FourPhonon 1.3, with our own scripts for the force constants", "known_error": "In our test of r²SCAN near 300 K on 44 crystals that are bonded in three dimensions, it lay typically 13% above single crystals' measured values and 50% above polycrystals', and one in ten was off by a factor of 2."}, "notes": ["The crystal is taken as perfectly ordered, and any mixing of its elements on one kind of site, as in a solid solution, would usually lower the conductivity, and greatly if their masses differ widely.", "The conductivity is a mean over directions, for the perfect lattice as it is at 0 K, whether or not that survives to this temperature.", "The force constants were fitted to the forces in 142 randomly displaced supercells, with Born charges found by perturbation theory with r²SCAN+U.", "The strongest bonds set the cubic forces' share, which says little of a loosely held atom.", "The carriers' medians are weighted by the heat that each mode carries, and that of the free path needn't be the product of the other two. These medians follow whichever modes still carry the heat, so more scattering can raise them.", "Branches are counted from the lowest at each wavevector.", "The phonons' mesh has 1,215 wavevectors, and a listed mode's share of the heat is that of all its equivalent wavevectors together. The modes nearest Γ also stand for the longer waves that the mesh misses, so their shares, and those of the lowest frequencies, depend on the mesh. The four-phonon rates are sampled at random, so the lifetime and share of a mode that is scattered mostly that way can be far off.", "Tunnelling between branches is in the conductivity, and is left out of the shares of the heat and of the medians.", "Wavevectors q are in the reciprocal axes of the conventional cell.", "The remaining notes are on the crystal's structure and ground state.", "In a compound of low-spin Fe, Co or Ni without moments, the gap in r²SCAN+U can be too wide as well as too narrow."], "structure": {"cell": {"a": 5.503, "c": 13.16}, "sites": [["La", "6c", 0, 0, 0.2508], ["Zn", "3a", 0, 0, 0], ["Ni", "3b", 0, 0, 0.5], ["O", "18f", 0.0155, 0.4517, 0.2478]], "relaxed_in": "r²SCAN+U (U = 2.4 eV on Ni)", "starting_structure": "a calculated one from the Materials Project"}, "values": {"conductivity_W_per_m_K": 2.4, "conductivity_by_axis_W_per_m_K": {"a": 2.2, "b": 2.2, "c": 2.7}, "isotopically_pure_conductivity_W_per_m_K": 2.4, "conductivity_in_100_nm_grains_W_per_m_K": 2.1, "conductivity_by_axis_within_one_100_nm_grain_W_per_m_K": {"a": 2.0, "b": 2.0, "c": 2.5}, "frequency_below_which_heat_is_carried_in_100_nm_grains_cm-1": {"50%": 97, "90%": 402}, "percent_of_heat_by_the_lowest_three_branches_in_100_nm_grains": 52, "lattice_thermal_diffusivity_mm2_per_s": 0.81, "isochoric_heat_capacity_MJ_per_m3_K": 2.9, "heat_carriers": {"median_free_path_nm": 3.5, "median_speed_km_per_s": 2.3, "median_lifetime_ps": 1.8, "percent_of_heat_capacity_that_carries_half_the_heat": 3.3}, "frequency_below_which_heat_is_carried_cm-1": {"50%": 85, "90%": 387}, "percent_of_heat_by_frequency_cm-1": {"0 to 50": 25, "50 to 100": 31, "100 to 150": 9, "150 to 200": 10, "200 to 250": 8, "250 to 300": 3, "300 to 350": 2, "350 to 400": 2, "400 to 450": 3, "450 to 500": 2, "over 500": 5}, "percent_of_heat_by_branch": {"1": 17, "2": 26, "3": 14, "4": 3, "5": 3, "6": 3, "7 to 30": 35}, "modes_that_carry_the_most_heat": [{"branch": 2, "at": "q = (1/9, 0, 0)", "equivalent_wavevectors": 6, "frequency_cm-1": 26, "speed_km_per_s": 3.4, "lifetime_ps": 20, "percent_of_heat": 4.4}, {"branch": 3, "at": "q = (0, 0, 1/5)", "equivalent_wavevectors": 2, "frequency_cm-1": 32, "speed_km_per_s": 6.3, "lifetime_ps": 16, "percent_of_heat": 2.5}, {"branch": 3, "at": "q = (1/9, 0, 0)", "equivalent_wavevectors": 6, "frequency_cm-1": 45, "speed_km_per_s": 5.3, "lifetime_ps": 3.9, "percent_of_heat": 2.1}, {"branch": 2, "at": "q = (1/9, 0, 1/5)", "equivalent_wavevectors": 6, "frequency_cm-1": 29, "speed_km_per_s": 3.1, "lifetime_ps": 12, "percent_of_heat": 1.7}, {"branch": 3, "at": "q = (1/9, 0, 1/5)", "equivalent_wavevectors": 6, "frequency_cm-1": 56, "speed_km_per_s": 5.6, "lifetime_ps": 3.3, "percent_of_heat": 1.6}, {"branch": 1, "at": "q = (1/9, 0, 1/5)", "equivalent_wavevectors": 6, "frequency_cm-1": 27, "speed_km_per_s": 3.2, "lifetime_ps": 10, "percent_of_heat": 1.6}, {"branch": 1, "at": "q = (1/9, 0, 0)", "equivalent_wavevectors": 6, "frequency_cm-1": 22, "speed_km_per_s": 3.0, "lifetime_ps": 8.8, "percent_of_heat": 1.5}, {"branch": 2, "at": "q = (0, 1/9, 1/5)", "equivalent_wavevectors": 6, "frequency_cm-1": 30, "speed_km_per_s": 3.0, "lifetime_ps": 9.7, "percent_of_heat": 1.4}], "heat_capacity_weighted_anharmonic_linewidth_percent_of_frequency": 3.4, "cubic_forces_at_classical_thermal_displacements_percent_of_harmonic": 15, "four_phonon_percent_of_heat_carrying_phonons_scattering": 16, "tunnelling_percent_of_conductivity": 17}, "ground_state": {"method": "r²SCAN+U", "program": "dft", "energy_above_hull_meV_per_atom": 2, "magnetic_order": "none"}, "notes_on_the_results": {"notes": ["The conductivity would be 18% higher without four-phonon scattering, and 2% lower in the relaxation-time approximation.", "Our own correction for the longest sound waves, which phono3py's mesh samples poorly, gives 7% of the conductivity.", "The grains' walls are taken to scatter every phonon. The conductivity in grains includes 0.40 W/(m K) of tunnelling, which was calculated again with the walls' scattering added to the modes' widths. The values by axis within one grain include tunnelling.", "Tunnelling isn't calculated again for the mean values without four-phonon scattering and with one isotope of each element, but is held at 0.40 W/(m K).", "By the fitted force constants, the lowest optical mode at Γ is 67 cm⁻¹, with 85% of its kinetic energy on O and 15% on La; and the lowest mode of the waves that double the cell, at q = (0, 1/2, 1), is 71 cm⁻¹, with 78% of its kinetic energy on La and 22% on O. A mode can be low because its atoms are heavy, so these shares needn't show which atom is held most loosely.", "A separate calculation of its harmonic spectrum, by frozen waves, found no imaginary mode at its own wavevectors."]}, "run_times": {"this_property": ["Drawing of randomly displaced supercells: 2 s on 4 vCPUs (AMD EPYC).", "r²SCAN+U single point, 88 runs: from 17 s (40 atoms, 9 k-points) to 30 s (50 atoms, 9 k-points) on 4 vCPUs (AMD EPYC), summing to 35 min.", "r²SCAN+U single point, 58 runs: from 7 s (50 atoms, 12 k-points) to 17 s (50 atoms, 18 k-points) on 16 vCPUs (AMD EPYC), summing to 11 min.", "r²SCAN+U DFPT permittivity and Born charges with their ground state (10 atoms, 5×5×5 k-mesh, further k-points of its own for the field's response): 22 s on 16 vCPUs (AMD EPYC).", "phono3py and FourPhonon, phonon Boltzmann transport with three-phonon scattering and randomly sampled four-phonon processes, after a fit of force constants to given forces (10 atoms, 1,215 three-phonon q-points): 4.6 min on 16 vCPUs (AMD EPYC).", "Together these used 6.6 vCPU-hours."]}}